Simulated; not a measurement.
{"material": "amorphous Zr₀.₇Ti₀.₃O₁.₄₅N₀.₃₆ on Si", "family": "amorphous insulators on silicon, germanium and other cubic channels", "design": {"channel": "Si", "host": "Zr", "guest": "Ti", "share": 0.3, "nitrogen": 0.2}, "what": "one periodic stack of amorphous Zr₀.₇Ti₀.₃O₁.₄₅N₀.₃₆ and Si(001), with two interfaces", "formula": "Ti12Zr28N18O69Si88", "method": "A stack is periodic, with two abrupt interfaces on Si(001), and has no native oxide, interlayer, hydrogen or fixed charge. The insulator has just enough extra anions to take the electrons of the faces' cut bonds. The insulator was melted and quenched between the faces by the learned potential PET-MAD, with every mass set to 25 u, under restraints that keep the channel whole, its back bonds free of anions, the anions apart and the film unpolarised. Then r²SCAN relaxed it for up to about eight steps at one k-point, with the channel's inner planes held, and lined up the two sides by the potentials at their atoms. The insulator's edges are medians over 6 cells of the glass alone, which PET-MAD quenched and r²SCAN relaxed. They are from PBE0 with 1/ε∞ of exact exchange, in one snapshot of PET-MAD's zero-point and 300 K vibrations. The channel's edges are HSE06's at r²SCAN's lattice, with the valence edge raised as spin–orbit coupling raises r²SCAN's. The code is our DFT code, but for the channel's lattice and spin–orbit shift and the glass's ε∞, which are VASP's.", "check_against_measurements": {"summary": "This method failed its check, against internal photoemission from one group on 12 channels and photoemission from seven groups on silicon. Between channels, a change in the insulator's conduction edge over the channel's valence edge was 0.68 eV off (root mean square), where 0.5 was allowed and predicting no change gives 0.70. A change of insulator was 0.69 eV off for electrons, against 0.64, and 0.87 for holes, against 0.92. Without silica, both were about twice as far off as predicting no change. Against internal photoemission, the conduction edges of insulators other than silica lay 0.5 eV too low on silicon, on average, and 0.5 eV too high on germanium. Barriers for holes were 0.7 eV too high on average, and Al₂O₃'s and HfO₂'s on silicon 0.9 to 2.3 eV too high. Nine of the alloy channels weren't compared, SiGe among them. The channel's gap, which the barrier for electrons subtracts, is unchecked, as are the density, the permittivity and the bonds.", "properties": {}}, "caveats": ["The potential feels no long-range field, and it sets where the ions near the interface end up, and so the interface's dipole. Melting eight pairs again in r²SCAN moved their mean barriers by up to 0.7 eV, and the standard errors leave that out.", "A stack has a gap if r²SCAN gives it over 0.3 eV at its one k-point. The others are averaged in, and the mean is unsound if they are the majority.", "By our own rule, a cell is partly crystallised if its cations' strongest Bragg peak is over half a perfect crystal's. Glassy ones have 0.15 to 0.4 of it, and some lie between.", "The hybrid's gaps of these glasses can miss those of real films by about 2 eV either way. Silica's is 9.9 eV against a measured 8.9 (Afanas'ev and Stesmans, 2000)."], "why_null": "On silicon, melts by this potential put the conduction edges of Al₂O₃, AlN and ZrO₂ 0.9 to 1.7 eV below those from internal photoemission, so such melts' barriers are left null where the cations are mostly Al or mostly Zr.", "against_photoemission": "This very pair wasn't compared. In the check's ZrO₂ on Si, the insulator's conduction edge over the channel's valence edge is 0.57 eV below the median of 3 series of measurements (whose values span 1.0 eV), and the barrier for holes is 0.30 eV above the median of 3 series of measurements (whose values span 0.6 eV). Nitrogen moves the valence edge, and this design may miss by another amount.", "this_stack": {"electron_barrier_ev": null, "hole_barrier_ev": null, "r2scan_gap_at_one_k_point_ev": 0.329}, "mean_of_all_stacks": {"electron_barrier_ev": null, "hole_barrier_ev": null, "percent_with_a_gap": 90.0}, "partly_crystallised": false, "strongest_bragg_peak_of_the_cations": 0.278, "mean_atom_of_the_channel_faces": {"bonds_to_insulator_anions": 2.0, "bonds_to_insulator_cations": 0.062, "bonds_along_the_face": 0.0, "share_with_under_four_bonds": 0.0}, "largest_force_left_ev_angstrom": 1.089, "quench_ps": 14.1, "structure_from_learned_potential": {"lattice_angstrom": [[10.88, 0.0, 0.0], [0.0, 10.88, 0.0], [0.0, 0.0, 29.3]], "sites_fractional": [["Si", 0.0003, 0.03, 0.4647], ["Si", 0.2156, 0.2193, 0.4761], ["Si", 0.0299, 0.5172, 0.4641], ["Si", 0.2344, 0.7276, 0.4682], ["Si", 0.5218, 0.025, 0.4623], ["Si", 0.7214, 0.2343, 0.4583], ["Si", 0.5045, 0.5299, 0.463], ["Si", 0.7206, 0.7277, 0.4635], ["Si", 0.1318, 0.3682, 0.4211], ["Si", 0.3646, 0.1271, 0.4226], ["Si", 0.1192, 0.8761, 0.4242], ["Si", 0.3678, 0.6317, 0.4149], ["Si", 0.6086, 0.3783, 0.4179], ["Si", 0.8734, 0.135, 0.414], ["Si", 0.6228, 0.8757, 0.4168], ["Si", 0.8751, 0.6221, 0.4212], ["Si", 0.0042, 0.256, 0.3707], ["Si", 0.2468, 0.9972, 0.3745], ["Si", 0.9983, 0.7512, 0.374], ["Si", 0.25, 0.4955, 0.3717], ["Si", 0.4897, 0.2479, 0.3723], ["Si", 0.7512, 0.9992, 0.3708], ["Si", 0.4983, 0.7525, 0.3702], ["Si", 0.7484, 0.4977, 0.3731], ["Si", 0.125, 0.125, 0.3249], ["Si", 0.375, 0.375, 0.3249], ["Si", 0.125, 0.625, 0.3249], ["Si", 0.375, 0.875, 0.3249], ["Si", 0.625, 0.125, 0.3249], ["Si", 0.875, 0.375, 0.3249], ["Si", 0.625, 0.625, 0.3249], ["Si", 0.875, 0.875, 0.3249], ["Si", 0.0, 0.0, 0.2785], ["Si", 0.25, 0.25, 0.2785], ["Si", 0.0, 0.5, 0.2785], ["Si", 0.25, 0.75, 0.2785], ["Si", 0.5, 0.0, 0.2785], ["Si", 0.75, 0.25, 0.2785], ["Si", 0.5, 0.5, 0.2785], ["Si", 0.75, 0.75, 0.2785], ["Si", 0.125, 0.375, 0.2321], ["Si", 0.375, 0.125, 0.2321], ["Si", 0.125, 0.875, 0.2321], ["Si", 0.375, 0.625, 0.2321], ["Si", 0.625, 0.375, 0.2321], ["Si", 0.875, 0.125, 0.2321], ["Si", 0.625, 0.875, 0.2321], ["Si", 0.875, 0.625, 0.2321], ["Si", 0.0, 0.25, 0.1857], ["Si", 0.25, 0.0, 0.1857], ["Si", 0.0, 0.75, 0.1857], ["Si", 0.25, 0.5, 0.1857], ["Si", 0.5, 0.25, 0.1857], ["Si", 0.75, 0.0, 0.1857], ["Si", 0.5, 0.75, 0.1857], ["Si", 0.75, 0.5, 0.1857], ["Si", 0.125, 0.125, 0.1392], ["Si", 0.375, 0.375, 0.1392], ["Si", 0.125, 0.625, 0.1392], ["Si", 0.375, 0.875, 0.1392], ["Si", 0.625, 0.125, 0.1392], ["Si", 0.875, 0.375, 0.1392], ["Si", 0.625, 0.625, 0.1392], ["Si", 0.875, 0.875, 0.1392], ["Si", 0.0031, 0.9978, 0.0931], ["Si", 0.2564, 0.2477, 0.0938], ["Si", 0.0007, 0.5033, 0.0919], ["Si", 0.2505, 0.7531, 0.0912], ["Si", 0.5041, 0.9983, 0.0904], ["Si", 0.7535, 0.2473, 0.0915], ["Si", 0.5035, 0.497, 0.0929], ["Si", 0.7542, 0.7509, 0.0917], ["Si", 0.1373, 0.381, 0.05], ["Si", 0.3812, 0.1283, 0.0443], ["Si", 0.1311, 0.8851, 0.0433], ["Si", 0.3838, 0.6298, 0.0478], ["Si", 0.6323, 0.375, 0.0448], ["Si", 0.8828, 0.1215, 0.0462], ["Si", 0.6405, 0.8823, 0.0437], ["Si", 0.8848, 0.6334, 0.0431], ["Si", 0.0265, 0.2422, 0.0068], ["Si", 0.2305, 0.0388, 0.9965], ["Si", 0.9914, 0.7825, 0.9953], ["Si", 0.2777, 0.4878, 0.0022], ["Si", 0.491, 0.2688, 0.9969], ["Si", 0.7842, 0.9891, 0.9923], ["Si", 0.529, 0.7356, 0.0026], ["Si", 0.7348, 0.5263, 0.0009], ["O", 0.6712, 0.0286, 0.5924], ["O", 0.1094, 0.348, 0.6178], ["N", 0.1242, 0.1105, 0.6053], ["O", 0.3047, 0.0014, 0.8519], ["N", 0.8557, 0.5863, 0.7494], ["Ti", 0.8774, 0.3619, 0.5442], ["O", 0.7688, 0.3009, 0.5049], ["O", 0.6035, 0.2706, 0.6229], ["O", 0.9885, 0.4423, 0.51], ["O", 0.2915, 0.506, 0.8554], ["O", 0.0219, 0.2274, 0.8885], ["Ti", 0.8734, 0.5249, 0.6365], ["N", 0.1028, 0.1178, 0.4975], ["O", 0.0928, 0.4975, 0.7956], ["Ti", 0.0132, 0.0915, 0.5582], ["O", 0.8896, 0.3863, 0.6708], ["Zr", 0.5472, 0.1034, 0.6355], ["Zr", 0.6589, 0.6021, 0.7265], ["Zr", 0.3603, 0.9086, 0.5577], ["O", 0.2697, 0.2781, 0.8726], ["Ti", 0.3881, 0.63, 0.5548], ["O", 0.9195, 0.2228, 0.5793], ["O", 0.7454, 0.8118, 0.6142], ["O", 0.4619, 0.7987, 0.9591], ["O", 0.2272, 0.9062, 0.6938], ["O", 0.3225, 0.4238, 0.7697], ["O", 0.9101, 0.0648, 0.6592], ["O", 0.4308, 0.5125, 0.5109], ["Zr", 0.4825, 0.0668, 0.8209], ["Zr", 0.5701, 0.8799, 0.7282], ["O", 0.5129, 0.5191, 0.8884], ["O", 0.2231, 0.8706, 0.6076], ["Zr", 0.2657, 0.2486, 0.5907], ["Zr", 0.0954, 0.9544, 0.6478], ["O", 0.782, 0.2394, 0.8838], ["O", 0.2542, 0.5804, 0.5834], ["Zr", 0.4017, 0.8963, 0.9071], ["N", 0.0641, 0.7401, 0.8504], ["O", 0.8986, 0.1345, 0.8069], ["Ti", 0.6032, 0.7066, 0.6254], ["O", 0.3898, 0.097, 0.5974], ["O", 0.2738, 0.2761, 0.523], ["N", 0.631, 0.6326, 0.9796], ["Zr", 0.919, 0.78, 0.7428], ["Zr", 0.2097, 0.8243, 0.8107], ["O", 0.1203, 0.2492, 0.7902], ["O", 0.0161, 0.5094, 0.8842], ["O", 0.7793, 0.4796, 0.9493], ["O", 0.9258, 0.9789, 0.747], ["O", 0.3127, 0.7533, 0.873], ["Zr", 0.9049, 0.3764, 0.9087], ["Zr", 0.959, 0.415, 0.7446], ["Ti", 0.8168, 0.9178, 0.6594], ["Zr", 0.4633, 0.626, 0.8237], ["O", 0.9296, 0.2251, 0.7277], ["Zr", 0.2139, 0.5886, 0.7417], ["N", 0.2515, 0.5186, 0.9464], ["O", 0.7502, 0.8111, 0.7102], ["O", 0.6196, 0.6215, 0.4751], ["Ti", 0.907, 0.1136, 0.8657], ["O", 0.1119, 0.4473, 0.7073], ["N", 0.3391, 0.3832, 0.6298], ["Ti", 0.7016, 0.8703, 0.8358], ["N", 0.2683, 0.6264, 0.6768], ["O", 0.7223, 0.5906, 0.6584], ["O", 0.575, 0.4789, 0.7932], ["Ti", 0.2116, 0.3756, 0.8142], ["O", 0.8815, 0.3912, 0.8084], ["N", 0.5313, 0.7271, 0.6817], ["O", 0.9469, 0.9422, 0.5885], ["O", 0.9017, 0.0035, 0.5076], ["Ti", 0.6189, 0.15, 0.9057], ["Zr", 0.5134, 0.4209, 0.638], ["Zr", 0.3799, 0.4003, 0.9113], ["N", 0.4576, 0.7875, 0.5945], ["O", 0.9575, 0.3262, 0.9695], ["Zr", 0.9141, 0.5973, 0.8305], ["O", 0.8274, 0.7055, 0.889], ["Zr", 0.7829, 0.9233, 0.5553], ["O", 0.9603, 0.832, 0.6734], ["O", 0.8122, 0.9611, 0.8726], ["O", 0.0246, 0.5836, 0.6321], ["Zr", 0.4818, 0.3179, 0.7507], ["O", 0.1681, 0.9972, 0.7761], ["N", 0.51, 0.2483, 0.9393], ["O", 0.6835, 0.0264, 0.6918], ["O", 0.1276, 0.6233, 0.4796], ["O", 0.0965, 0.7376, 0.7569], ["N", 0.3258, 0.6942, 0.7849], ["O", 0.8291, 0.7799, 0.8063], ["O", 0.1268, 0.149, 0.9798], ["Zr", 0.7771, 0.1013, 0.7479], ["O", 0.6351, 0.1195, 0.4752], ["Zr", 0.1743, 0.6214, 0.8949], ["O", 0.5821, 0.721, 0.7725], ["Zr", 0.6956, 0.35, 0.8243], ["O", 0.1346, 0.1271, 0.6998], ["N", 0.2781, 0.0058, 0.9425], ["Zr", 0.0015, 0.2321, 0.655], ["O", 0.3724, 0.18, 0.7774], ["O", 0.6718, 0.2605, 0.7592], ["N", 0.5498, 0.995, 0.8823], ["O", 0.4727, 0.9798, 0.5111], ["O", 0.7165, 0.0752, 0.9543], ["Ti", 0.0534, 0.1098, 0.7602], ["Zr", 0.1915, 0.1112, 0.893], ["O", 0.0448, 0.0001, 0.8773], ["Zr", 0.6678, 0.6143, 0.9093], ["N", 0.6574, 0.9831, 0.7892], ["Zr", 0.3451, 0.7891, 0.6574], ["O", 0.7517, 0.7875, 0.5129], ["O", 0.7624, 0.497, 0.8646], ["O", 0.062, 0.732, 0.9471], ["O", 0.3835, 0.379, 0.989], ["N", 0.5614, 0.2279, 0.8445], ["O", 0.4507, 0.9632, 0.6792], ["O", 0.8156, 0.4754, 0.5812], ["N", 0.3152, 0.7608, 0.5164], ["O", 0.5867, 0.7422, 0.8615], ["Ti", 0.1897, 0.5088, 0.6367], ["O", 0.4183, 0.9443, 0.7661], ["Zr", 0.9533, 0.838, 0.8991], ["Zr", 0.3236, 0.0589, 0.7231], ["O", 0.5434, 0.4554, 0.7058], ["O", 0.5329, 0.567, 0.5955], ["O", 0.4518, 0.1993, 0.6966], ["N", 0.8918, 0.8871, 0.9699]]}, "structure_after_r2scan": {"lattice_angstrom": [[10.88, 0.0, 0.0], [0.0, 10.88, 0.0], [0.0, 0.0, 29.3]], "sites_fractional": [["Si", 0.9953, 0.0326, 0.4639], ["Si", 0.217, 0.2213, 0.4758], ["Si", 0.0293, 0.5211, 0.4645], ["Si", 0.2358, 0.7283, 0.4679], ["Si", 0.5209, 0.0283, 0.4596], ["Si", 0.7216, 0.236, 0.4573], ["Si", 0.5049, 0.5345, 0.4629], ["Si", 0.7204, 0.7331, 0.4653], ["Si", 0.1306, 0.3707, 0.4218], ["Si", 0.3632, 0.13, 0.4216], ["Si", 0.1169, 0.8773, 0.4251], ["Si", 0.368, 0.6335, 0.4146], ["Si", 0.6094, 0.3824, 0.4184], ["Si", 0.8718, 0.1371, 0.4127], ["Si", 0.6237, 0.8771, 0.417], ["Si", 0.8737, 0.6259, 0.4224], ["Si", 0.0053, 0.2572, 0.3704], ["Si", 0.2454, 0.9974, 0.3743], ["Si", 0.9987, 0.7512, 0.374], ["Si", 0.2503, 0.4959, 0.3716], ["Si", 0.4914, 0.2502, 0.3722], ["Si", 0.751, 0.9991, 0.3703], ["Si", 0.4998, 0.7532, 0.3701], ["Si", 0.7492, 0.5002, 0.3733], ["Si", 0.125, 0.125, 0.3249], ["Si", 0.375, 0.375, 0.3249], ["Si", 0.125, 0.625, 0.3249], ["Si", 0.375, 0.875, 0.3249], ["Si", 0.625, 0.125, 0.3249], ["Si", 0.875, 0.375, 0.3249], ["Si", 0.625, 0.625, 0.3249], ["Si", 0.875, 0.875, 0.3249], ["Si", 0.0, 0.0, 0.2785], ["Si", 0.25, 0.25, 0.2785], ["Si", 0.0, 0.5, 0.2785], ["Si", 0.25, 0.75, 0.2785], ["Si", 0.5, 0.0, 0.2785], ["Si", 0.75, 0.25, 0.2785], ["Si", 0.5, 0.5, 0.2785], ["Si", 0.75, 0.75, 0.2785], ["Si", 0.125, 0.375, 0.2321], ["Si", 0.375, 0.125, 0.2321], ["Si", 0.125, 0.875, 0.2321], ["Si", 0.375, 0.625, 0.2321], ["Si", 0.625, 0.375, 0.2321], ["Si", 0.875, 0.125, 0.2321], ["Si", 0.625, 0.875, 0.2321], ["Si", 0.875, 0.625, 0.2321], ["Si", 0.0, 0.25, 0.1857], ["Si", 0.25, 0.0, 0.1857], ["Si", 0.0, 0.75, 0.1857], ["Si", 0.25, 0.5, 0.1857], ["Si", 0.5, 0.25, 0.1857], ["Si", 0.75, 0.0, 0.1857], ["Si", 0.5, 0.75, 0.1857], ["Si", 0.75, 0.5, 0.1857], ["Si", 0.125, 0.125, 0.1392], ["Si", 0.375, 0.375, 0.1392], ["Si", 0.125, 0.625, 0.1392], ["Si", 0.375, 0.875, 0.1392], ["Si", 0.625, 0.125, 0.1392], ["Si", 0.875, 0.375, 0.1392], ["Si", 0.625, 0.625, 0.1392], ["Si", 0.875, 0.875, 0.1392], ["Si", 0.0034, 0.9972, 0.0934], ["Si", 0.2565, 0.2468, 0.0939], ["Si", 0.0017, 0.5, 0.092], ["Si", 0.2523, 0.7509, 0.0916], ["Si", 0.5048, 0.9953, 0.0911], ["Si", 0.7553, 0.2458, 0.0918], ["Si", 0.5041, 0.4954, 0.0931], ["Si", 0.7548, 0.7474, 0.0923], ["Si", 0.1363, 0.3771, 0.0489], ["Si", 0.3801, 0.1231, 0.0451], ["Si", 0.1315, 0.8817, 0.0442], ["Si", 0.3838, 0.6264, 0.0475], ["Si", 0.6324, 0.3714, 0.0452], ["Si", 0.8814, 0.1185, 0.0459], ["Si", 0.6376, 0.875, 0.0445], ["Si", 0.8821, 0.6263, 0.0433], ["Si", 0.027, 0.2355, 0.006], ["Si", 0.2316, 0.0328, 0.9967], ["Si", 0.9893, 0.7771, 0.9989], ["Si", 0.2817, 0.4811, 0.0029], ["Si", 0.4911, 0.2621, 0.9991], ["Si", 0.7788, 0.9816, 0.9953], ["Si", 0.5288, 0.7293, 0.0018], ["Si", 0.731, 0.5214, 0.0001], ["O", 0.6696, 0.0364, 0.5867], ["O", 0.1366, 0.3399, 0.6275], ["N", 0.1338, 0.1096, 0.6049], ["O", 0.2968, 0.9938, 0.852], ["N", 0.8378, 0.5731, 0.7511], ["Ti", 0.8787, 0.3601, 0.544], ["O", 0.7722, 0.297, 0.5047], ["O", 0.6072, 0.2657, 0.627], ["O", 0.9869, 0.4487, 0.5113], ["O", 0.2771, 0.4948, 0.8568], ["O", 0.0176, 0.2287, 0.8824], ["Ti", 0.8726, 0.5192, 0.6367], ["N", 0.1029, 0.1192, 0.4945], ["O", 0.0593, 0.4746, 0.8019], ["Ti", 0.0273, 0.0924, 0.5563], ["O", 0.8864, 0.3789, 0.6698], ["Zr", 0.5529, 0.0961, 0.6339], ["Zr", 0.647, 0.5966, 0.7263], ["Zr", 0.3644, 0.9133, 0.5561], ["O", 0.2659, 0.2678, 0.8741], ["Ti", 0.4023, 0.6392, 0.5544], ["O", 0.9365, 0.2295, 0.5794], ["O", 0.748, 0.8315, 0.6206], ["O", 0.4606, 0.7953, 0.9587], ["O", 0.2239, 0.8869, 0.6898], ["O", 0.2971, 0.4133, 0.7722], ["O", 0.9101, 0.0581, 0.6506], ["O", 0.4298, 0.5158, 0.511], ["Zr", 0.48, 0.0716, 0.8178], ["Zr", 0.5598, 0.8741, 0.7277], ["O", 0.5203, 0.4936, 0.8821], ["O", 0.2265, 0.8695, 0.6037], ["Zr", 0.2824, 0.2472, 0.5925], ["Zr", 0.0928, 0.9442, 0.6423], ["O", 0.7779, 0.2246, 0.8863], ["O", 0.2771, 0.6278, 0.5968], ["Zr", 0.3996, 0.8866, 0.9061], ["N", 0.0593, 0.7403, 0.8565], ["O", 0.9067, 0.0949, 0.8051], ["Ti", 0.6079, 0.7193, 0.6248], ["O", 0.3992, 0.0954, 0.5945], ["O", 0.2701, 0.2709, 0.5251], ["N", 0.6277, 0.6253, 0.977], ["Zr", 0.8989, 0.7709, 0.7445], ["Zr", 0.1981, 0.818, 0.8137], ["O", 0.1137, 0.2315, 0.7907], ["O", 0.0117, 0.5092, 0.8884], ["O", 0.7737, 0.4696, 0.9486], ["O", 0.8804, 0.9681, 0.7361], ["O", 0.3085, 0.744, 0.874], ["Zr", 0.8999, 0.3707, 0.9084], ["Zr", 0.9336, 0.4022, 0.7461], ["Ti", 0.8207, 0.9294, 0.6709], ["Zr", 0.4525, 0.6223, 0.8216], ["O", 0.9197, 0.2093, 0.7248], ["Zr", 0.1888, 0.5743, 0.7457], ["N", 0.2599, 0.5119, 0.9468], ["O", 0.7311, 0.7908, 0.7133], ["O", 0.6174, 0.6282, 0.4771], ["Ti", 0.9028, 0.1096, 0.8657], ["O", 0.0928, 0.4322, 0.7142], ["N", 0.3602, 0.4045, 0.6187], ["Ti", 0.6816, 0.8793, 0.8424], ["N", 0.259, 0.6104, 0.6833], ["O", 0.7193, 0.5862, 0.6577], ["O", 0.5536, 0.4771, 0.7883], ["Ti", 0.1943, 0.3674, 0.8193], ["O", 0.8264, 0.3256, 0.7974], ["N", 0.5196, 0.7207, 0.6789], ["O", 0.9757, 0.9359, 0.5809], ["O", 0.8961, 0.0157, 0.5074], ["Ti", 0.6166, 0.14, 0.9073], ["Zr", 0.5372, 0.4312, 0.6315], ["Zr", 0.3826, 0.3868, 0.9113], ["N", 0.4704, 0.7972, 0.5917], ["O", 0.9563, 0.3154, 0.9677], ["Zr", 0.9205, 0.615, 0.8332], ["O", 0.8217, 0.702, 0.8916], ["Zr", 0.7933, 0.9263, 0.558], ["O", 0.9593, 0.8272, 0.6751], ["O", 0.8056, 0.9592, 0.8763], ["O", 0.0282, 0.5657, 0.6287], ["Zr", 0.4477, 0.311, 0.7406], ["O", 0.1469, 0.9765, 0.7745], ["N", 0.5089, 0.2386, 0.9414], ["O", 0.6755, 0.031, 0.695], ["O", 0.1298, 0.6244, 0.4807], ["O", 0.0681, 0.7143, 0.7664], ["N", 0.3056, 0.6846, 0.7864], ["O", 0.8289, 0.7777, 0.8088], ["O", 0.1279, 0.1422, 0.9784], ["Zr", 0.762, 0.1135, 0.7547], ["O", 0.6313, 0.1244, 0.4731], ["Zr", 0.1691, 0.6159, 0.9002], ["O", 0.5601, 0.7137, 0.771], ["Zr", 0.6616, 0.3572, 0.8255], ["O", 0.126, 0.1116, 0.6989], ["N", 0.2817, 0.9987, 0.9429], ["Zr", 0.0082, 0.2287, 0.6549], ["O", 0.3596, 0.1698, 0.774], ["O", 0.6096, 0.2332, 0.7614], ["N", 0.5517, 0.9795, 0.8775], ["O", 0.4686, 0.9825, 0.5078], ["O", 0.7039, 0.0596, 0.9566], ["Ti", 0.0461, 0.1037, 0.7601], ["Zr", 0.1887, 0.1022, 0.8947], ["O", 0.0352, 0.9985, 0.8845], ["Zr", 0.6666, 0.602, 0.9069], ["N", 0.6482, 0.9789, 0.7915], ["Zr", 0.3359, 0.7676, 0.6523], ["O", 0.7537, 0.7932, 0.5151], ["O", 0.7726, 0.488, 0.861], ["O", 0.0593, 0.7268, 0.9507], ["O", 0.3853, 0.3717, 0.9894], ["N", 0.5498, 0.2219, 0.8515], ["O", 0.448, 0.9578, 0.6774], ["O", 0.8077, 0.4647, 0.5832], ["N", 0.3215, 0.7597, 0.5158], ["O", 0.5787, 0.7311, 0.8618], ["Ti", 0.2032, 0.5113, 0.6357], ["O", 0.4115, 0.939, 0.7652], ["Zr", 0.9439, 0.8377, 0.9048], ["Zr", 0.3123, 0.0434, 0.7196], ["O", 0.5402, 0.4471, 0.7009], ["O", 0.5547, 0.5815, 0.5896], ["O", 0.4077, 0.195, 0.689], ["N", 0.8882, 0.8802, 0.9736]]}, "definitions": "The barrier for holes is the channel's valence edge less the insulator's, and that for electrons is the insulator's conduction edge less the channel's. By our own rule, the glass's valence edge passes over one filled level for every 20 anions, which in oxides usually puts it 0.2 to 0.7 eV under the highest, and with nitrogen can put it further. Its conduction edge passes over up to as many empty levels that are spread over fewer than ten atoms.", "run_times": ["r²SCAN and HSE06 on the channel's crystal in our DFT code (8 atoms): 26 s on 16 vCPUs (Intel Xeon).", "melt, quench and vibrations of the glass with PET-MAD, 6 runs (104 atoms): 1,707 to 2,319 s each on 4 vCPUs (AMD EPYC).", "r²SCAN relaxation of the glass in our DFT code, 6 runs (104 atoms): 176 to 435 s each on 16 vCPUs (AMD EPYC, Intel Xeon).", "levels of the glass in our DFT code, once with HSE06 and twice with dielectric-dependent PBE0, 6 runs (104 atoms): 239 to 404 s each on 16 vCPUs (AMD EPYC, Intel Xeon).", "melt and quench of the insulator on the channel with PET-MAD, 10 runs (215 atoms): 553 to 1,482 s each on 16 vCPUs (AMD EPYC, Intel Xeon).", "r²SCAN relaxation of the stack in our DFT code, 10 runs (215 atoms): 117 to 419 s each on 16 vCPUs (AMD EPYC, Intel Xeon)."]}